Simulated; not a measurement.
{"formula": "La2CuO4", "space_group": "I4/mmm", "property": "a calculation that gave no result", "of": {"calculation": "a search for hops in a learned potential", "settings": {"ion": "O", "by": "interstitial"}}, "method": {"name": "a search for hops in a learned potential, for the crystal as relaxed in r²SCAN", "program": "UPET 0.3.1, and the DFT code"}, "notes": ["The remaining notes are on the crystal's structure and ground state.", "r²SCAN can choose the wrong magnetic order, or give one to a crystal that really has none."], "caution": "The crystal's structure or ground state is in some doubt; see the notes after the results.", "structure": {"cell": {"a": 3.993, "c": 12.612}, "sites": [["La", "4e", 0, 0, 0.3517], ["Cu", "2a", 0, 0, 0], ["O", "4c", 0, 0.5, 0], ["O", "4d", 0, 0.5, 0.25]], "relaxed_in": "r²SCAN", "starting_structure": "a calculated one from the Materials Project"}, "ground_state": {"method": "r²SCAN", "program": "dft", "energy_above_hull_meV_per_atom": 0, "magnetic_order": "antiferromagnetic"}, "notes_on_the_results": {"notes": ["No barrier is given for interstitial O, since the search in the learned potential failed to reach the saddle of a hop that may decide the barrier. So DFT had no sound path to calculate. The search ran in the learned potential PET-OMat, in a supercell of 112 atoms that repeats every 11.3 Å, with the crystal's lattice held. The interstitial and its saddles were then relaxed again in a cell of 224 atoms (16.0 Å), whose energies are given. The potential has no notion of charge. The interstitial can rest in several forms. Form A is at (0.13, 0.37, 0.50), with 1 Cu at 1.85 Å and 1 O at 1.44 Å. Form B, which is 0.27 eV higher, is at (0.00, 0.40, 0.05), with 1 Cu at 1.88 Å and 1 O at 1.45 Å. Form C, which is 0.37 eV higher, is at (0.00, 0.19, 0.16), with 1 Cu at 2.19 Å and 1 O at 1.50 Å. Form D, which is 0.65 eV higher, is at (0.00, 0.50, 0.31), with 1 O at 1.44 Å. Energies are counted from the interstitial's lowest form. The interstitial's lowest hops are one from form A to form B, of 0.72 Å along ⟨110⟩, with its saddle at 0.35 eV; one from form A to form A, of 0.72 Å along ⟨110⟩, at 0.35 eV; one from form B to form B, of 0.72 Å along ⟨201⟩, at 0.35 eV; one from form C to form C, of 1.05 Å along ⟨110⟩, at 0.67 eV; one from form C to form C, of 1.49 Å along a, at 0.67 eV. Of 40 candidate hops, 19 were followed to a saddle. As the potential relaxes them, without DFT, the hops that it followed to a saddle cross the crystal in the ab plane at 0.67 eV, which is at best an upper limit. That figure doesn't count as a value. Halfway along, and roughly relaxed by the potential in the smaller cell, 2 hops whose saddles weren't reached lie at 0.00 eV and 0.45 eV. The search broke down there, so that is no result. One of their bands had its highest image at 29.70 eV when given up, which is no result either. Every barrier, place, length and energy here, but the perfect crystal's, comes from structures that the learned potential relaxed and DFT didn't. Fixed settings of the search for hops, unless a run says otherwise: BFGS relaxes the defect's forms to 0.015 eV/Å or for 150 steps, whichever comes first. A band starts with 5 to 9 images between its ends, and has springs of 1 eV/Å² and the improved tangent. FIRE moves it to 0.3 eV/Å or for 25 steps, and then, with its top image climbing and looser limits for the others, to 0.04 eV/Å or for 80 steps. A band that passes a resting place is split there. A top image that hasn't settled is then moved on its own, by BFGS. A hop is given up if its ends relax to other places, if over 0.12 eV/Å is left on its top image, or if an atom jumps over 2.2 Å between images. In a larger cell BFGS relaxes each form and saddle to 0.01 eV/Å or for 110 steps, with a saddle kept from moving along its band. Any band still running 120 minutes into the search is stopped, and so is any relaxation at 180 minutes. Within one search, any second potential only recalculates the energies, with no atom moved, and its figures aren't given here.", "The remaining notes are on the crystal's structure and ground state.", "Without a U, the gap in r²SCAN of a compound with moments on an open d shell can be several times too narrow."]}, "run_times": {"this_calculation": ["The learned potential PET-OMat, relaxations and nudged elastic bands for an interstitial's hops (113 atoms, at least 19 paths, minima and saddles relaxed again with 225 atoms): 66 min on 16 vCPUs (AMD EPYC)."]}}